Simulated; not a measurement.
{"formula": "C2HAgN4O2", "space_group": "P2_1/c", "property": "relaxed structure and formation energy", "method": {"name": "r²SCAN+rVV10", "program": "dft", "known_error": "On molecular and organic crystals with hydrogen in our tests, none with a Hubbard U, it put 14 formation energies 0.1 eV per atom below their measured enthalpies, and made volumes 5% too small, on average. Its competing phases and elements may have used one too. Put on one zero, their energies agreed within 0.13 meV per atom in nine of ten, but about one magnetic run in fifty ended in another state."}, "notes": ["The hull is built from a list of measured and predicted phases of these elements, in the same method. Most of those were relaxed by a learned potential and then loosely by DFT, which in a few left the potential's cell as it was.", "In our tests the cohesive energies of 22 transition metals missed by 0.4 eV per atom on average, and a compound carries its elements' errors in proportion.", "An organic compound can lie far above the hull and still keep, since its bonds change only over high barriers.", "The groups are judged by their atoms' distances, and leave out bonds to metals.", "A label such as C1 counts that element's sites, in the structure's order.", "The formation energy is relative to fcc Ag, graphite, O₂ molecules, N₂ molecules and H₂ molecules.", "Our list of phases has no other structure of this formula, so none was compared.", "r²SCAN+rVV10 puts Cu's and Ag's filled d levels too high, so such a compound's gap is typically 0.6 to 1.1 eV too narrow, and can close."], "caution": "Some of these results are doubtful; see the notes after them.", "structure": {"cell": {"a": 3.337, "b": 11.471, "c": 11.364, "beta": 91.51}, "sites": [["Ag", "4e", 0.1324, 0.1237, 0.1291], ["C", "4e", 0.0577, 0.1176, 0.7465], ["C", "4e", 0.2939, 0.233, 0.8702], ["O", "4e", 0.4051, 0.6734, 0.9748], ["O", "4e", 0.49, 0.5793, 0.1398], ["N", "4e", 0.0957, 0.0591, 0.8484], ["N", "4e", 0.1765, 0.2285, 0.7564], ["N", "4e", 0.2492, 0.134, 0.9292], ["N", "4e", 0.4743, 0.1663, 0.4222], ["H", "4e", 0.0566, 0.5786, 0.8338]], "relaxed_in": "r²SCAN+rVV10", "before_relaxation": {"source": "a measured one from the Crystallography Open Database", "space_group": "P2_1/c", "cell": {"a": 3.602, "b": 11.273, "c": 11.6, "beta": 93.39}, "sites": [["Ag", "4e", 0.1637, 0.1207, 0.1233], ["C", "4e", 0.0491, 0.1217, 0.7471], ["C", "4e", 0.2916, 0.235, 0.8677], ["O", "4e", 0.4168, 0.6722, 0.9783], ["O", "4e", 0.4608, 0.5798, 0.1405], ["N", "4e", 0.0605, 0.063, 0.8463], ["N", "4e", 0.1891, 0.2315, 0.7553], ["N", "4e", 0.2224, 0.1389, 0.9272], ["N", "4e", 0.4806, 0.1643, 0.4207], ["H", "4e", 0.0477, 0.5894, 0.8221]]}}, "values": {"formation_energy_eV_per_atom": 0.043, "energy_above_hull_meV_per_atom": 549, "cohesive_energy_eV_per_atom": 4.54, "band_gap_eV": 1.59, "gap_is_direct": false, "least_direct_gap_eV": 1.72, "density_g_per_cm3": 3.38, "volume_Å3_per_atom": 10.87, "magnetic_order": "none", "covalent_groups_of_non_metals_per_formula_unit": {"C2HN4O2": 1}, "dimensions_of_bonding": 2, "is_polar": false, "nearest_neighbours_Å": {"C–H": 1.08, "O–N": 1.23, "C–N": 1.33, "Ag–N": 2.23}, "neighbours": {"Ag": "3 N (1 at 2.23, 1 at 2.25 and 1 at 2.32 Å) and 1 O at 2.93 Å [AgN₃O, with angles of 62 to 144°; 1 more O at 3.05 Å]", "C1": "1 H at 1.08 Å and 2 N at 1.34 Å (N–C–N 112°)", "C2": "3 N (1 at 1.33, 1 at 1.34 and 1 at 1.42 Å)", "O1": "1 N at 1.23 Å", "O2": "1 N at 1.23 Å and 1 Ag at 2.93 Å (N–O–Ag 109°)", "N1 and N3": "1 C at 1.33 to 1.34 Å, 1 N at 1.35 Å (C–N–N 104 to 107°) and 1 Ag at 2.25 to 2.32 Å", "N2": "2 C at 1.34 Å (101° apart) and 1 Ag at 2.23 Å", "N4": "2 O at 1.23 Å (124° apart) and 1 C at 1.42 Å", "H": "1 C at 1.08 Å"}, "shortest_distances_of_other_pairs_Å": {"Ag–C": 3.18, "Ag–Ag": 3.34}, "lowest_mixture_of_other_formulas": [{"formula": "C3H3O3N3", "space_group": "C2/c", "share_of_atoms": 0.4, "formation_energy_eV_per_atom": -0.711, "structure_is_from": "the Materials Project"}, {"formula": "N2", "space_group": "P4_2/mnm", "share_of_atoms": 0.3, "formation_energy_eV_per_atom": -0.047, "structure_is_from": "the Materials Project"}, {"formula": "CO2", "space_group": "Pa-3", "share_of_atoms": 0.15, "formation_energy_eV_per_atom": -1.384, "structure_is_from": "the Materials Project"}, {"formula": "Ag", "share_of_atoms": 0.1}, {"formula": "C", "share_of_atoms": 0.05}], "energy_above_that_mixture_meV_per_atom": 549}, "measured": ["Measured at an unlisted temperature: a = 3.602 Å, b = 11.273 Å, c = 11.600 Å and β = 93.39° (Qu et al., New J. Chem., 2015; COD 7055022). The relaxed volume is 7.5% smaller. In the measured cell, the relaxed fractional coordinates put every atom within 0.19 Å of its measured place.", "Measured: volume 11.75 Å³/atom (296 K, diffraction)."], "notes_on_the_results": {"notes": ["DFT reaches this structure both by itself and after a learned potential has taken the relaxation's first steps. No distortion of lower symmetry was looked for, except any that an order of spins or orbitals brings, so the crystal may be unstable against one.", "Its volume ends 8% smaller and its cell's a ends 7% shorter than in the measured structure from which it began. The calculation leaves out thermal and zero-point expansion.", "The strongest bonds, judged by their lengths, form layers, and the shortest contact between those is O–H at 2.24 Å. Between atoms other than H it is C–O at 2.96 Å.", "The relaxed crystal is itself among the listed phases, and the Materials Project or the COD lists a sample in its space group.", "No moments survive from a start with parallel spins.", "The band gap is indirect, from Γ to a point near k = (0.5, 0.33, 0). The least direct gap lies at a point near k = (0.45, 0.28, −0.06). Here k is in the reciprocal axes of the conventional cell."]}, "run_times": {"relaxation_and_ground_state": ["The learned potential PET-MAD, first guess at the structure, which DFT may not use (40 atoms): 19 s on 4 vCPUs (AMD EPYC).", "r²SCAN+rVV10 single point, 3 runs (40 atoms): from 12 s (24 k-points, spin-polarised) to 15 s (108 k-points) on 16 vCPUs (AMD EPYC), summing to 39 s.", "r²SCAN+rVV10 relaxation, 4 runs (40 atoms): from 8 s (20 k-points, 2 steps) to 32 s (24 k-points, 15 steps) on 16 vCPUs (AMD EPYC), summing to 68 s.", "r²SCAN+rVV10 single point with band energies, 2 runs (40 atoms, 24 k-points): 20 s (bands at 81 k-points) and 21 s (bands at 59 k-points) on 16 vCPUs (AMD EPYC).", "Together these used 41 vCPU-minutes."]}}